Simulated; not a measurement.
{"subject": "A step of wet etching: the Ga–P bond of Ga(OH)₂(H₂O)–PH₂, attacked in water by H₂O₂, as an oxidant, with no further water molecules", "context": "The cluster is a free molecule that stands for one site of GaP, with no lattice to hold it. A metal starts with at most four neighbours here, fewer than it has in many solids, and so may react far more easily than its film. Its levels include its uptake of water, which is taken to be fast, so they aren't like for like with a nonmetal's. It can take up only the case's own few waters, which it shares with any second metal, so it may still have too few. The etchant is met in peroxide baths. Clusters and etchants are crossed systematically, so this needn't be a workable etch, and one step's rate isn't a film's etch rate.", "cluster_smiles": "[OH][Ga:1]([OH])(<-[OH2])[PH2:2]", "etchant_smiles": "[OH:3][OH:4]", "numbered_atoms": "1 is the centre, 2 leaves it, and 3 or an atom like it attacks, and parts from 4. Protons on N, O, S and halogens are free to move, so the names are of the starting forms.", "total_charge": 0, "method": {"search": "A learned potential (OrbMol-v2), with a correction for the solvent that we fitted to DFT, searched at random for the complexes, intermediates and saddles, with protons passing directly or by way of the other molecules. It kept only paths on which the named etchant breaks the named bond, though a water may bind the centre too, and which leave the cluster's other bonds whole. So an attack by another of the molecules, on another bond or on a capping group may be faster. Most of that search ran on a quicker network that we taught to copy the potential, which then refined the lowest. A second search tried more of the waters on each metal, and other ways of sharing them and their protons, at the minima and saddles of the likelier paths, and a third did so again at those that then seemed to decide the barrier. DFT converged those that seemed clearly lower, and ωB97M-V chose among them. B3LYP-D4 binds each of a metal's ligands about 10 kJ/mol more weakly than ωB97M-V. That, and its liking for H₃O⁺, were then allowed for in choosing those forms, the paths and the side wells. All structures are closed shells, so no path by way of radicals, or of the solid's own electrons and holes, was searched.", "structures_and_vibrations": "B3LYP-D4 in PySCF, in a C-PCM continuum of water with SMD's radii (but at least 2 Å for metals), then converged the lowest candidates, followed each saddle downhill to both its ends by relaxations in short steps, and gave the vibrations, by differences of its forces. Its basis is def2-SVP on H to F, and def2-TZVP on heavier atoms without the main groups' f functions, with diffuse functions on N, chalcogens and halogens. Every structure, vibration and energy here is from DFT or beyond. ", "energies": "Final energies are single points by PySCF, in the def2-TZVPD basis with density fitting, in SMD's continuum of water at 25 °C, with SMD18's radii for Br and I and at least 2 Å for each metal. Elements past Kr have def2's scalar-relativistic core potentials, and there is no other relativity, no spin–orbit coupling and no counterpoise correction. The second continuum is C-PCM, with 1.2 times the van der Waals radii (1.32 Å for H, and at least 2.4 Å for metals) and no surface tensions. The values in a vacuum are on the same structures. There most ions with two or more negative charges don't bind their last electrons, which only the basis holds in. CCSD(T) is a composite estimate of its basis limit in a vacuum, with ωB97M-V's solvation energy added: Hartree–Fock in quadruple zeta, MP2's correlation extrapolated from triple and quadruple zeta (both by PySCF), and Psi4's DLPNO-CCSD(T) less its local MP2 in triple zeta, with its normal cut-offs, but for a tight one on pairs and looser ones on triples. The bases are jun-cc-pV(n+d)Z for H, B to F and Al to Cl, cc-pwCVnZ for the d block, and aug-cc-pwCVnZ less its highest diffuse shell for the heavier p block, with core potentials from Cu on. The d block's outer cores and the heavier p block's d shells are correlated, and other cores are frozen. On 14 small reactions of ours, the local approximation was 0.014 eV (0.6% of their mean size) from canonical CCSD(T) on average, and at most 0.04 eV (3%), and bound every complex a little too weakly.", "charges_and_bond_orders": "Charges, Wiberg's bond orders (both in intrinsic atomic orbitals) and frontier levels are ωB97M-V's in SMD. Atoms are numbered by their lines in that point's own structure, and angles are in degrees.", "free_energies": "A free energy adds to each method's energy the zero-point and thermal terms of a rigid rotor and harmonic oscillator, with Grimme's free-rotor entropy for soft modes, at 1 mol/L. Each state is the lowest arrangement that was found for it, with no symmetry number or entropy of conformers, so values are for one bond. Changes of conformer and of hydrogen bonds, the moves of protons away from an intermediate's centre or within the reactants' and products' complexes, and a metal's uptake of water are all taken to be fast.", "barriers_and_rates": "The barrier is the largest rise in free energy along the path, from the separate reactants, their complex, or any intermediate that is reached before that rise's top. B3LYP-D4, with estimated thermal terms, judges which minima off the path are so reached. But where such a minimum seemed deep enough to raise the barrier, and its way in lay within about 30 kJ/mol of that top, ωB97M-V at 25 °C settles it for all methods. Every method's barrier is along the path that is lowest by ωB97M-V, which needn't be its own lowest. Rates are Eyring's, with no tunnelling or recrossing. The continuum is that of pure water at 25 °C at every temperature, which is a rough stand-in for a hot or concentrated bath, and its own entropy is counted in the energy. Bringing molecules together costs a gas's entropy here, so a barrier from the separate reactants probably grows too fast with temperature, by roughly 15 kJ/mol in 100 K, and these rates give no reliable activation energy."}, "known_errors": "These calculations missed their check against measurements, in every method. On 31 measured rates of molecules in water, ωB97M-V's barriers are 13 kJ/mol (17%) off on average, which is over a hundredfold in rate. It orders 49 of 53 clearly different pairs of molecules' rates rightly, but its differences are about as far off as the measured ones are large. Against 19 etch rates of Si, Ge and their compounds, each taken as one site's barrier, it's 27 kJ/mol (30%) off, and orders only 16 of 21 clear pairs rightly, so it doesn't predict selectivities. Its 22 activation energies are 30 kJ/mol (51%) too low on average. No molecule tested an oxidation, fluoride's attack on Si, or any bond of Si or Ge but Si–O, and nothing tested HfO₂, ZrO₂, a low-k film or any III–V compound but AlN. For metals, ωB97M-V's barriers are 15 kJ/mol (29%) too low on average for eight exchanges on dissolved Al and Ga. Against nine etch rates of metals' oxides they are 44 (54%) too low, and order only 8 of 14 clear pairs rightly. In our oxidations by peroxides, ωB97M-V is on average 14 kJ/mol (about 12% of the barrier) above CCSD(T) at 100 highest saddles whose O–O is over 1.7 Å, by up to 49, but on average level with it at 292 shorter ones. So a barrier with a long O–O is probably too high, and its choice between two mechanisms with unlike O–O lengths is unreliable. The products' complex is the lowest oxidised form that was found, which may lie further steps beyond the last saddle. In our own tests, three new searches in place of the one, with an earlier and less thorough way of following them up, moved 102 barriers by 4 kJ/mol (6%) on average, 13 of them by over 10, and by at most 26. Converging and vibrating the structures again in a triple-zeta basis on every atom moved 21 smaller cases' barriers by 1.2 kJ/mol (1.4%) on average, and by at most 4. The forces leave out the grid's response. Adding it, on a finer grid, moved 34 structures' free energies by 0.3 kJ/mol on average (0.4% of a typical barrier), and by at most 3.", "separate_reactants": {"about": "The zero of every level is the cluster alone at 1 mol/L, and the etchant together with its waters at 1 mol/L, each in the continuum. Its metal has taken up no more water there, so the other levels include any that it then binds.", "cluster": {"centre": "Ga2", "centre's_charge": 1.12, "centre's_neighbours": [{"atoms": "Ga2–P5", "group": "PH₂, which leaves", "length_ang": 2.334, "bond_order": 0.93, "charge": -0.23}, {"atoms": "Ga2–O1", "group": "OH", "length_ang": 1.851, "bond_order": 0.69, "charge": -0.94, "hydrogen_bonds_accepted": 0, "angle_from_the_leaving_atom": 122}, {"atoms": "Ga2–O3", "group": "OH", "length_ang": 1.849, "bond_order": 0.69, "charge": -0.94, "hydrogen_bonds_accepted": 0, "angle_from_the_leaving_atom": 123}, {"atoms": "Ga2–O4", "group": "OH₂", "length_ang": 2.085, "bond_order": 0.33, "charge": -0.68, "hydrogen_bonds_accepted": 0, "angle_from_the_leaving_atom": 106}], "highest_filled_eV": -9.185, "lowest_empty_eV": 0.52}, "etchant_with_its_waters": {"molecules": "H₂O₂", "highest_filled_eV": -11.166}}, "mechanism": "oxidation in several steps", "lowest_path_found": [{"point": "the reactants' complex", "molecules": "GaH₆PO₃ + H₂O₂", "free_energy_at_25_C_kJ_per_mol": {"ωB97M-V": 7.7, "PBE0-D3(BJ)": 2.6, "r²SCAN-D4": 0.5, "LC-ωPBE-D3(BJ)": 8.9, "CCSD(T)": 10.1, "ωB97M-V in C-PCM": 3.3}, "energy_without_thermal_terms_by_ωB97M-V_kJ_per_mol": -42.5, "centre": "Ga2", "centre's_charge": 1.12, "centre's_neighbours": [{"atoms": "Ga2–P5", "group": "PH₂, which leaves", "length_ang": 2.332, "bond_order": 0.94, "charge": -0.22}, {"atoms": "Ga2–O1", "group": "OH", "length_ang": 1.85, "bond_order": 0.69, "charge": -0.94, "hydrogen_bonds_accepted": 0, "angle_from_the_leaving_atom": 122}, {"atoms": "Ga2–O3", "group": "OH", "length_ang": 1.871, "bond_order": 0.62, "charge": -0.88, "hydrogen_bonds_accepted": 1, "angle_from_the_leaving_atom": 123}, {"atoms": "Ga2–O4", "group": "OH₂", "length_ang": 2.039, "bond_order": 0.37, "charge": -0.7, "hydrogen_bonds_accepted": 0, "angle_from_the_leaving_atom": 105}]}, {"point": "saddle 1", "what": "Between the two ends of its descents, Ga2–O6 forms, Ga2–O4 breaks and H14 moves from O6 to O3.", "unstable_mode_per_cm": "700i", "that_mode_mostly_changes": ["O6–H14", "O3–H14"], "free_energy_at_25_C_kJ_per_mol": {"ωB97M-V": 63.4, "PBE0-D3(BJ)": 59.6, "r²SCAN-D4": 48.6, "LC-ωPBE-D3(BJ)": 67.3, "CCSD(T)": 73.3, "ωB97M-V in C-PCM": 60.3}, "energy_without_thermal_terms_by_ωB97M-V_kJ_per_mol": 21.0, "centre": "Ga2", "centre's_charge": 1.09, "centre's_neighbours": [{"atoms": "Ga2–P5", "group": "PH₂, which leaves", "length_ang": 2.322, "bond_order": 0.97, "charge": -0.19}, {"atoms": "Ga2–O1", "group": "OH", "length_ang": 1.858, "bond_order": 0.65, "charge": -0.9, "hydrogen_bonds_accepted": 1, "angle_from_the_leaving_atom": 135}, {"atoms": "Ga2–O3", "group": "OH₂", "length_ang": 1.994, "bond_order": 0.43, "charge": -0.77, "hydrogen_bonds_accepted": 0, "angle_from_the_leaving_atom": 117}, {"atoms": "Ga2–O4", "group": "OH₂", "length_ang": 2.122, "bond_order": 0.32, "charge": -0.68, "hydrogen_bonds_accepted": 0, "angle_from_the_leaving_atom": 100}, {"atoms": "Ga2–O6", "group": "O(O)", "length_ang": 2.293, "bond_order": 0.27, "charge": -0.55, "hydrogen_bonds_accepted": 1, "angle_from_the_leaving_atom": 97}], "other_changing_bonds": [{"atoms": "O3–H14", "length_ang": 1.125, "bond_order": 0.51}, {"atoms": "O6–H14", "length_ang": 1.337, "bond_order": 0.31}]}, {"point": "intermediate 1", "what": "an intermediate with the bond whole, and a new group other than water on the metal", "molecules": "GaH₆PO₄ + H₂O", "free_energy_at_25_C_kJ_per_mol": {"ωB97M-V": 10.0, "PBE0-D3(BJ)": 6.6, "r²SCAN-D4": 1.3, "LC-ωPBE-D3(BJ)": 13.6, "CCSD(T)": 12.1, "ωB97M-V in C-PCM": 7.0}, "energy_without_thermal_terms_by_ωB97M-V_kJ_per_mol": -37.5, "centre": "Ga2", "centre's_charge": 1.1, "centre's_neighbours": [{"atoms": "Ga2–P5", "group": "PH₂, which leaves", "length_ang": 2.33, "bond_order": 0.96, "charge": -0.21}, {"atoms": "Ga2–O1", "group": "OH", "length_ang": 1.847, "bond_order": 0.7, "charge": -0.94, "hydrogen_bonds_accepted": 0, "angle_from_the_leaving_atom": 125}, {"atoms": "Ga2–O3", "group": "OH₂", "length_ang": 2.019, "bond_order": 0.39, "charge": -0.7, "hydrogen_bonds_accepted": 0, "angle_from_the_leaving_atom": 107}, {"atoms": "Ga2–O6", "group": "O(O)", "length_ang": 1.906, "bond_order": 0.58, "charge": -0.56, "hydrogen_bonds_accepted": 0, "angle_from_the_leaving_atom": 114}]}, {"point": "saddle 2", "what": "Between the two ends of its descents, H11 moves from O4 to P5, H14 moves from O1 to O6 and H15 moves from O6 to O4.", "unstable_mode_per_cm": "1127i", "that_mode_mostly_changes": ["O4–H11", "P5–H11"], "free_energy_at_25_C_kJ_per_mol": {"ωB97M-V": 91.2, "PBE0-D3(BJ)": 75.1, "r²SCAN-D4": 66.6, "LC-ωPBE-D3(BJ)": 80.2, "CCSD(T)": 95.1, "ωB97M-V in C-PCM": 93.2}, "energy_without_thermal_terms_by_ωB97M-V_kJ_per_mol": 54.7, "centre": "Ga2", "centre's_charge": 1.15, "centre's_neighbours": [{"atoms": "Ga2–P5", "group": "PH₂, which leaves", "length_ang": 2.366, "bond_order": 0.77, "charge": -0.05}, {"atoms": "Ga2–O1", "group": "OH", "length_ang": 1.855, "bond_order": 0.68, "charge": -0.95, "hydrogen_bonds_accepted": 0, "angle_from_the_leaving_atom": 114}, {"atoms": "Ga2–O3", "group": "OH", "length_ang": 1.851, "bond_order": 0.69, "charge": -0.94, "hydrogen_bonds_accepted": 0, "angle_from_the_leaving_atom": 120}, {"atoms": "Ga2–O7", "group": "O(O)", "length_ang": 1.935, "bond_order": 0.52, "charge": -0.57, "hydrogen_bonds_accepted": 0, "angle_from_the_leaving_atom": 105}], "other_changing_bonds": [{"atoms": "O4–H11", "length_ang": 1.233, "bond_order": 0.4}, {"atoms": "P5–H11", "length_ang": 1.706, "bond_order": 0.52}]}, {"point": "intermediate 2", "what": "an intermediate with the bond whole, and a new group other than water on the metal", "molecules": "GaH₆PO₄ + H₂O", "free_energy_at_25_C_kJ_per_mol": {"ωB97M-V": 27.0, "PBE0-D3(BJ)": 23.5, "r²SCAN-D4": 14.4, "LC-ωPBE-D3(BJ)": 17.8, "CCSD(T)": 25.1, "ωB97M-V in C-PCM": 21.5}, "energy_without_thermal_terms_by_ωB97M-V_kJ_per_mol": -17.9, "centre": "Ga2", "centre's_charge": 1.21, "centre's_neighbours": [{"atoms": "Ga2–P5", "group": "PH₃, which leaves", "length_ang": 2.426, "bond_order": 0.63, "charge": 0.3}, {"atoms": "Ga2–O3", "group": "OH", "length_ang": 1.853, "bond_order": 0.65, "charge": -0.89, "hydrogen_bonds_accepted": 1, "angle_from_the_leaving_atom": 108}, {"atoms": "Ga2–O4", "group": "OH", "length_ang": 1.834, "bond_order": 0.72, "charge": -0.92, "hydrogen_bonds_accepted": 0, "angle_from_the_leaving_atom": 114}, {"atoms": "Ga2–O7", "group": "O(O)", "length_ang": 1.887, "bond_order": 0.59, "charge": -0.58, "hydrogen_bonds_accepted": 0, "angle_from_the_leaving_atom": 101}]}, {"point": "saddle 3", "what": "Between the two ends of its descents, P5–O6 forms, Ga2–P5 breaks, O6–O7 breaks and H10 moves from O4 to O7.", "unstable_mode_per_cm": "562i", "that_mode_mostly_changes": ["O6–O7", "P5–O6"], "free_energy_at_25_C_kJ_per_mol": {"ωB97M-V": 99.0, "PBE0-D3(BJ)": 82.6, "r²SCAN-D4": 40.2, "LC-ωPBE-D3(BJ)": 117.0, "CCSD(T)": 83.6, "ωB97M-V in C-PCM": 89.3}, "energy_without_thermal_terms_by_ωB97M-V_kJ_per_mol": 59.9, "centre": "Ga2", "centre's_charge": 1.32, "centre's_neighbours": [{"atoms": "Ga2–P5", "group": "PH₃(O), which leaves", "length_ang": 2.896, "bond_order": 0.2, "charge": 0.36}, {"atoms": "Ga2–O1", "group": "OH", "length_ang": 1.832, "bond_order": 0.71, "charge": -0.93, "hydrogen_bonds_accepted": 0, "angle_from_the_leaving_atom": 97}, {"atoms": "Ga2–O3", "group": "OH", "length_ang": 1.833, "bond_order": 0.71, "charge": -0.93, "hydrogen_bonds_accepted": 0, "angle_from_the_leaving_atom": 98}, {"atoms": "Ga2–O4", "group": "OH₂", "length_ang": 2.008, "bond_order": 0.39, "charge": -0.71, "hydrogen_bonds_accepted": 0, "angle_from_the_leaving_atom": 140}, {"atoms": "Ga2–O6", "group": "O(O)(P)", "length_ang": 1.911, "bond_order": 0.54, "charge": -0.57, "hydrogen_bonds_accepted": 0, "angle_from_the_leaving_atom": 49}], "other_changing_bonds": [{"atoms": "O4–H10", "length_ang": 1.024, "bond_order": 0.65}, {"atoms": "P5–O6", "length_ang": 2.178, "bond_order": 0.34}, {"atoms": "O6–O7", "length_ang": 1.736, "bond_order": 0.69}, {"atoms": "O7–H10", "length_ang": 1.559, "bond_order": 0.17}]}, {"point": "the products' complex", "molecules": "GaH₆PO₄ + H₂O", "free_energy_at_25_C_kJ_per_mol": {"ωB97M-V": -346.2, "PBE0-D3(BJ)": -339.2, "r²SCAN-D4": -352.9, "LC-ωPBE-D3(BJ)": -358.8, "CCSD(T)": -360.8, "ωB97M-V in C-PCM": -352.9}, "energy_without_thermal_terms_by_ωB97M-V_kJ_per_mol": -388.3, "centre": "Ga2", "centre's_charge": 1.38, "centre's_neighbours": [{"atoms": "Ga2–P5", "group": "PH₃(O), which leaves", "length_ang": 3.142, "bond_order": 0, "charge": 1.25}, {"atoms": "Ga2–O1", "group": "OH", "length_ang": 1.839, "bond_order": 0.69, "charge": -0.94, "hydrogen_bonds_accepted": 0}, {"atoms": "Ga2–O3", "group": "OH", "length_ang": 1.833, "bond_order": 0.71, "charge": -0.94, "hydrogen_bonds_accepted": 0}, {"atoms": "Ga2–O4", "group": "OH", "length_ang": 1.848, "bond_order": 0.65, "charge": -0.9, "hydrogen_bonds_accepted": 1}, {"atoms": "Ga2–O6", "group": "O(P)", "length_ang": 1.958, "bond_order": 0.43, "charge": -0.95, "hydrogen_bonds_accepted": 0}]}], "barrier": {"at_25_C_kJ_per_mol": {"ωB97M-V": 99.0, "PBE0-D3(BJ)": 82.6, "r²SCAN-D4": 66.6, "LC-ωPBE-D3(BJ)": 117.0, "CCSD(T)": 95.1, "ωB97M-V in C-PCM": 93.2}, "range_over_the_methods_kJ_per_mol": 50.4, "that_range_as_percent_of_ωB97M-V's_barrier": 51, "by_ωB97M-V_it_runs": "from the separate reactants to saddle 3", "its_parts_by_ωB97M-V_kJ_per_mol": {"energy_in_a_vacuum": 14.3, "the_continuum": 45.7, "zero_point_energy": -3.6, "thermal_enthalpy": -1.8, "minus_T_times_entropy": 44.5}, "the_same_rise_by_the_structures'_B3LYP-D4_kJ_per_mol": 65.0}, "rates": [{"celsius": 25, "barrier_by_ωB97M-V_kJ_per_mol": 99.0, "log10_of_the_rate_per_second_with_1_mol_per_L_of_etchant": {"ωB97M-V": -4.6, "PBE0-D3(BJ)": -1.7, "r²SCAN-D4": 1.1, "LC-ωPBE-D3(BJ)": -7.7, "CCSD(T)": -3.9, "ωB97M-V in C-PCM": -3.5}}, {"celsius": 80, "barrier_by_ωB97M-V_kJ_per_mol": 107.4, "log10_of_the_rate_per_second_with_1_mol_per_L_of_etchant": {"ωB97M-V": -3.0, "PBE0-D3(BJ)": -0.6, "r²SCAN-D4": 1.8, "LC-ωPBE-D3(BJ)": -5.7, "CCSD(T)": -2.4, "ωB97M-V in C-PCM": -2.2}}], "another_path": {"mechanism": "oxidation in several steps", "points": ["the reactants' complex", {"point": "saddle 4", "what": "Between the two ends of its descents, H10 moves from O4 to O6 and H14 moves from O6 to P5.", "unstable_mode_per_cm": "930i", "that_mode_mostly_changes": ["O6–H14", "P5–H14"], "free_energy_at_25_C_kJ_per_mol": {"ωB97M-V": 99.6, "PBE0-D3(BJ)": 79.9, "r²SCAN-D4": 69.3, "LC-ωPBE-D3(BJ)": 84.1, "CCSD(T)": 102.7, "ωB97M-V in C-PCM": 98.8}, "energy_without_thermal_terms_by_ωB97M-V_kJ_per_mol": 68.1, "centre": "Ga2", "centre's_charge": 1.2, "centre's_neighbours": [{"atoms": "Ga2–P5", "group": "PH₃, which leaves", "length_ang": 2.37, "bond_order": 0.75, "charge": 0.09}, {"atoms": "Ga2–O1", "group": "OH", "length_ang": 1.835, "bond_order": 0.71, "charge": -0.93, "hydrogen_bonds_accepted": 0, "angle_from_the_leaving_atom": 119}, {"atoms": "Ga2–O3", "group": "OH", "length_ang": 1.835, "bond_order": 0.72, "charge": -0.93, "hydrogen_bonds_accepted": 0, "angle_from_the_leaving_atom": 120}, {"atoms": "Ga2–O4", "group": "OH₂", "length_ang": 1.986, "bond_order": 0.43, "charge": -0.74, "hydrogen_bonds_accepted": 0, "angle_from_the_leaving_atom": 95}], "other_changing_bonds": [{"atoms": "O4–H10", "length_ang": 1.088, "bond_order": 0.56}, {"atoms": "P5–H14", "length_ang": 1.559, "bond_order": 0.7}, {"atoms": "O6–H10", "length_ang": 1.394, "bond_order": 0.28}, {"atoms": "O6–H14", "length_ang": 1.445, "bond_order": 0.25}]}, {"point": "intermediate 3", "what": "an intermediate with the bond whole, and no new group other than water on the metal", "molecules": "GaH₆PO₃ + H₂O₂", "free_energy_at_25_C_kJ_per_mol": {"ωB97M-V": 22.4, "PBE0-D3(BJ)": 17.2, "r²SCAN-D4": 11.1, "LC-ωPBE-D3(BJ)": 11.3, "CCSD(T)": 20.1, "ωB97M-V in C-PCM": 17.5}, "energy_without_thermal_terms_by_ωB97M-V_kJ_per_mol": -20.5, "centre": "Ga2", "centre's_charge": 1.24, "centre's_neighbours": [{"atoms": "Ga2–P5", "group": "PH₃, which leaves", "length_ang": 2.436, "bond_order": 0.62, "charge": 0.29}, {"atoms": "Ga2–O1", "group": "OH", "length_ang": 1.853, "bond_order": 0.65, "charge": -0.89, "hydrogen_bonds_accepted": 1, "angle_from_the_leaving_atom": 108}, {"atoms": "Ga2–O3", "group": "OH", "length_ang": 1.84, "bond_order": 0.7, "charge": -0.93, "hydrogen_bonds_accepted": 0, "angle_from_the_leaving_atom": 109}, {"atoms": "Ga2–O4", "group": "OH", "length_ang": 1.859, "bond_order": 0.64, "charge": -0.89, "hydrogen_bonds_accepted": 1, "angle_from_the_leaving_atom": 106}]}, {"point": "saddle 5", "what": "Between the two ends of its descents, Ga2–O7 forms and H8 moves from O7 to O1.", "unstable_mode_per_cm": "837i", "that_mode_mostly_changes": ["O7–H8", "O1–H8"], "free_energy_at_25_C_kJ_per_mol": {"ωB97M-V": 78.6, "PBE0-D3(BJ)": 73.6, "r²SCAN-D4": 58.4, "LC-ωPBE-D3(BJ)": 69.9, "CCSD(T)": 88.0, "ωB97M-V in C-PCM": 72.6}, "energy_without_thermal_terms_by_ωB97M-V_kJ_per_mol": 39.7, "centre": "Ga2", "centre's_charge": 1.2, "centre's_neighbours": [{"atoms": "Ga2–P5", "group": "PH₃, which leaves", "length_ang": 2.488, "bond_order": 0.59, "charge": 0.29}, {"atoms": "Ga2–O1", "group": "OH₂", "length_ang": 1.996, "bond_order": 0.41, "charge": -0.78, "hydrogen_bonds_accepted": 0, "angle_from_the_leaving_atom": 94}, {"atoms": "Ga2–O3", "group": "OH", "length_ang": 1.836, "bond_order": 0.72, "charge": -0.93, "hydrogen_bonds_accepted": 0, "angle_from_the_leaving_atom": 96}, {"atoms": "Ga2–O4", "group": "OH", "length_ang": 1.855, "bond_order": 0.65, "charge": -0.9, "hydrogen_bonds_accepted": 1, "angle_from_the_leaving_atom": 102}, {"atoms": "Ga2–O7", "group": "O(O)", "length_ang": 2.238, "bond_order": 0.28, "charge": -0.53, "hydrogen_bonds_accepted": 1, "angle_from_the_leaving_atom": 161}], "other_changing_bonds": [{"atoms": "O1–H8", "length_ang": 1.139, "bond_order": 0.49}, {"atoms": "O7–H8", "length_ang": 1.319, "bond_order": 0.33}]}, "intermediate 2", "saddle 3", "the products' complex"], "barrier_at_25_C_kJ_per_mol": {"ωB97M-V": 99.6, "PBE0-D3(BJ)": 82.6, "r²SCAN-D4": 69.3, "LC-ωPBE-D3(BJ)": 117.0, "CCSD(T)": 102.7, "ωB97M-V in C-PCM": 98.8}}, "other_minima": [{"point": "intermediate 4", "what": "an intermediate with the bond whole, and a new group other than water on the metal", "molecules": "GaH₆PO₄ + H₂O", "free_energy_at_25_C_kJ_per_mol": {"ωB97M-V": 24.6, "PBE0-D3(BJ)": 18.2, "r²SCAN-D4": 13.4, "LC-ωPBE-D3(BJ)": 28.2, "CCSD(T)": 27.5, "ωB97M-V in C-PCM": 15.6}, "energy_without_thermal_terms_by_ωB97M-V_kJ_per_mol": -29.2, "centre": "Ga2", "centre's_charge": 1.11, "centre's_neighbours": [{"atoms": "Ga2–P5", "group": "PH₂, which leaves", "length_ang": 2.32, "bond_order": 0.97, "charge": -0.2}, {"atoms": "Ga2–O3", "group": "OH", "length_ang": 1.864, "bond_order": 0.64, "charge": -0.9, "hydrogen_bonds_accepted": 1, "angle_from_the_leaving_atom": 124}, {"atoms": "Ga2–O4", "group": "OH", "length_ang": 1.859, "bond_order": 0.66, "charge": -0.89, "hydrogen_bonds_accepted": 1, "angle_from_the_leaving_atom": 123}, {"atoms": "Ga2–O7", "group": "OH(O)", "length_ang": 2.142, "bond_order": 0.31, "charge": -0.37, "hydrogen_bonds_accepted": 0, "angle_from_the_leaving_atom": 112}]}], "net_reaction": {"about": "That bond's reaction with the neutral reagent, between separate molecules in the continuum with no explicit water, each at 1 mol/L but for water, which is pure. The path's own products may differ from these, as by taking up water. Against eight measured equilibria, ωB97M-V's net reactions are 28 kJ/mol (109%) too favourable for the four in which HF replaces a borate's OH, and 6 (47%) off on average for the rest.", "smiles": "OO + [OH][Ga]([OH])(<-[OH2])[PH2] >> O + [OH][Ga]([OH])(<-[OH2])[O]P", "free_energy_at_25_C_kJ_per_mol": {"ωB97M-V": -337.3, "PBE0-D3(BJ)": -322.6, "r²SCAN-D4": -328.5, "LC-ωPBE-D3(BJ)": -336.5, "CCSD(T)": -344.1, "ωB97M-V in C-PCM": -336.1}, "energy_without_thermal_terms_by_ωB97M-V_kJ_per_mol": -351.3}, "other_saddles_or_held_points": {"about": "These are the structures' own B3LYP-D4 energies, with no thermal terms, above the reactants' complex. None is on the paths above.", "list": [{"between": ["the reactants' complex", "intermediate 4"], "is_a_saddle": true, "energy_kJ_per_mol": 40.0, "changing_bonds_ang": ["Ga–O 2.84", "Ga–O 2.21"]}, {"between": ["intermediate 4", "intermediate 2"], "is_a_saddle": true, "energy_kJ_per_mol": 91.2, "changing_bonds_ang": ["O–H 1.25", "P–H 1.70"]}, {"between": ["the products' complex", "intermediate 1"], "is_a_saddle": true, "energy_kJ_per_mol": 94.1, "changing_bonds_ang": ["Ga–P 2.39", "Ga–O 3.13", "O–H 1.50", "P–O 2.73", "O–O 1.75", "O–H 1.04"]}]}, "starts_in_the_search": 8574, "doubts": ["Some of these results are doubtful; see the notes after them."], "series": ["Ga(OH)₂(H₂O) bound to an element of group V, in which what changes is the group that leaves", "M(OH)₂(H₂O)–PH₂, in which what changes is the element M", "Ga(OH)₂(H₂O)–PH₂ with each etchant"], "structures_ang": {"the separate cluster": ["O -1.151 -0.376 1.801", "Ga -0.416 0.372 0.276", "O -0.012 2.095 0.812", "O 1.518 -0.405 0.326", "P -1.247 -0.120 -1.848", "H -1.547 -1.241 1.620", "H 0.282 2.644 0.070", "H 1.588 -1.322 0.006", "H 1.930 -0.399 1.209", "H -0.044 0.250 -2.509", "H -0.902 -1.498 -1.764"], "the reactants' complex": ["O -0.329 -1.334 -1.924", "Ga 0.043 0.227 -1.004", "O 1.460 -0.288 0.104", "O -1.391 0.244 0.447", "P -0.089 2.322 -2.020", "O 0.709 -1.925 1.983", "O -0.499 -1.297 2.454", "H -0.898 -1.172 -2.690", "H 1.931 0.475 0.472", "H -2.278 -0.029 0.157", "H -1.142 -0.337 1.220", "H 1.127 2.155 -2.739", "H 0.524 2.992 -0.926", "H 1.028 -1.283 1.261", "H -0.197 -0.752 3.204"], "saddle 1": ["O 1.485 0.786 -0.209", "Ga -0.231 0.085 -0.080", "O -0.128 -1.261 1.387", "O -0.860 1.587 1.280", "P -2.085 0.010 -1.476", "O 0.675 -1.919 -0.726", "O 2.116 -1.741 -0.860", "H 1.542 1.492 -0.870", "H 0.507 -1.043 2.089", "H -0.251 1.722 2.027", "H -1.736 1.442 1.678", "H -2.306 1.414 -1.446", "H -1.301 0.046 -2.661", "H 0.378 -1.855 0.576", "H 2.196 -0.764 -0.709"], "intermediate 1": ["O -0.278 0.884 1.756", "Ga 0.168 0.916 -0.036", "O -1.387 -0.119 -0.804", "O -1.050 -2.498 0.185", "P 0.407 2.851 -1.310", "O 1.604 -0.325 -0.209", "O 1.455 -1.472 0.678", "H -0.835 1.639 1.996", "H -1.398 -0.160 -1.775", "H -1.569 -2.654 0.989", "H -0.145 -2.261 0.497", "H 1.057 2.173 -2.379", "H 1.619 3.229 -0.669", "H 1.728 -1.128 1.547", "H -1.374 -1.076 -0.466"], "saddle 2": ["O -1.912 -0.645 1.638", "Ga -1.353 -0.114 -0.050", "O -2.885 0.077 -1.072", "O 2.506 0.401 0.255", "P 0.486 -1.346 -0.885", "O 0.407 1.840 0.994", "O -0.718 1.708 0.082", "H -1.215 -1.119 2.114", "H -2.675 0.185 -2.011", "H 3.017 0.880 -0.423", "H 1.822 -0.455 -0.310", "H 0.357 -2.695 -0.501", "H 0.354 -1.434 -2.284", "H 0.025 1.691 1.878", "H 1.784 1.026 0.574"], "intermediate 2": ["O 0.885 -1.480 -2.126", "Ga 0.406 0.872 0.491", "O 0.554 1.090 -1.343", "O 0.873 2.393 1.405", "P -1.821 0.049 0.989", "O 0.721 -1.816 0.576", "O 1.467 -0.618 0.952", "H 0.768 -0.503 -1.987", "H -0.149 1.638 -1.723", "H 0.844 -1.848 -0.410", "H 0.777 2.277 2.363", "H -1.909 -0.713 2.165", "H -2.812 1.029 1.164", "H -2.369 -0.792 0.007", "H 1.764 -1.576 -2.523"], "saddle 3": ["O 0.126 2.273 0.945", "Ga 0.572 0.733 0.058", "O 1.287 1.153 -1.576", "O 2.074 -0.070 1.122", "P -2.104 0.078 -0.837", "O -0.482 -0.845 0.286", "O 0.454 -1.984 1.202", "H -0.326 2.085 1.781", "H 1.401 0.363 -2.125", "H 1.659 -0.997 1.258", "H 2.905 -0.182 0.631", "H -2.324 -0.965 -1.756", "H -2.684 1.151 -1.566", "H -3.140 -0.157 0.084", "H 0.582 -2.638 0.494"], "the products' complex": ["O -0.085 2.289 0.259", "Ga 0.893 0.892 -0.428", "O 1.725 1.395 -1.982", "O 1.864 -0.029 0.846", "P -1.997 -0.327 -0.618", "O -0.505 -0.377 -0.950", "O 0.240 -1.853 2.068", "H -0.157 2.235 1.223", "H 2.306 0.699 -2.321", "H 0.842 -1.214 1.610", "H 2.658 -0.442 0.474", "H -2.672 0.719 -1.262", "H -2.256 -0.176 0.751", "H -2.621 -1.514 -1.018", "H -0.235 -2.295 1.349"], "saddle 4": ["O -1.817 -1.298 1.750", "Ga -1.351 -0.032 0.506", "O -2.731 1.175 0.420", "O 0.222 0.941 1.229", "P -0.257 -0.727 -1.478", "O 2.079 0.658 -0.380", "O 2.852 -0.414 0.225", "H -1.206 -2.049 1.745", "H -2.603 1.813 -0.299", "H 1.088 0.892 0.571", "H 0.052 1.871 1.453", "H -0.902 -0.267 -2.639", "H -0.231 -2.122 -1.634", "H 1.123 -0.061 -1.191", "H 3.683 -0.380 -0.278"], "intermediate 3": ["O 0.662 0.267 1.568", "Ga -0.250 -0.645 0.238", "O -0.817 -2.299 0.811", "O 0.894 -0.609 -1.227", "P -2.193 0.675 -0.408", "O 2.594 1.578 0.292", "O 3.180 0.400 -0.312", "H 1.886 1.186 0.884", "H -1.326 -2.762 0.128", "H 0.898 -1.444 -1.718", "H 0.084 0.695 2.217", "H -3.118 0.929 0.619", "H -2.982 0.100 -1.418", "H -1.904 1.954 -0.911", "H 2.392 -0.025 -0.764"], "saddle 5": ["O -0.196 0.048 1.760", "Ga -0.321 0.193 -0.226", "O -1.382 1.567 -0.825", "O 0.000 -1.350 -1.206", "P 1.839 1.404 -0.468", "O -1.875 -2.343 0.420", "O -2.037 -0.920 0.683", "H -1.136 -0.569 1.580", "H -1.151 -2.322 -0.257", "H 0.930 -1.622 -1.196", "H 0.526 -0.515 2.085", "H 2.981 0.710 -0.031", "H 2.198 1.773 -1.776", "H -2.319 1.325 -0.771", "H 1.944 2.621 0.228"], "intermediate 4": ["O 1.200 0.589 2.292", "Ga -0.516 -0.652 -0.505", "O -1.978 0.503 -0.451", "O -0.355 -1.327 1.219", "P 0.102 -1.865 -2.384", "O -0.033 2.260 -0.314", "O 0.747 1.051 -0.203", "H 0.716 1.165 2.905", "H -2.460 0.526 -1.292", "H 0.071 -2.198 1.225", "H 0.608 -0.196 2.137", "H 1.433 -2.048 -1.918", "H 0.409 -0.695 -3.133", "H -0.955 1.866 -0.366", "H 1.011 1.022 0.785"]}, "notes_on_the_results": {"doubts": ["The structures' own method gives a barrier 34 kJ/mol lower, so ωB97M-V's own saddle may lie elsewhere."]}, "run_times": ["search by a learned potential (OrbMol-v2) plus a model of solvation, 5 runs (11 to 15 atoms): 83 to 1,248 s each on 16 vCPUs (AMD EPYC, Intel Xeon).", "convergence of saddles, with the descents to their ends, by B3LYP-D4 in C-PCM water, in PySCF, 8 runs (15 atoms): 272 to 664 s each on 4 vCPUs (AMD EPYC, Intel Xeon).", "relaxation of the lowest candidates by B3LYP-D4 in C-PCM water, in PySCF, 11 runs (3 to 15 atoms): 17 to 364 s each on 4 vCPUs (AMD EPYC, Intel Xeon).", "vibrations by B3LYP-D4 in C-PCM water, in PySCF, 11 runs (15 atoms): 161 to 264 s each on 16 vCPUs (AMD EPYC, Intel Xeon).", "def2-TZVPD single points in PySCF, in four functionals in SMD water, and in ωB97M-V also in C-PCM and a vacuum, 17 runs (3 to 15 atoms): 18 to 304 s each on 4 vCPUs (AMD EPYC, Intel Xeon).", "vibrations by B3LYP-D4 in C-PCM water, in PySCF, 4 runs (3 to 12 atoms): 7 to 318 s each on 4 vCPUs (AMD EPYC).", "search by a learned potential (OrbMol-v2) plus a model of solvation, 2 runs (3 to 4 atoms): 10 to 60 s each on 4 vCPUs (AMD EPYC)."]}